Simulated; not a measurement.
{"material": "amorphous Si₇₆Y₂₄ oxide", "family": "silicate, aluminate and oxynitride glasses", "design": {"Al": 0, "Mg": 0, "Sr": 0, "La": 0, "Y": 24, "Sc": 0, "Ta": 0, "Ti": 0, "nitrogen": 0}, "nominal_atomic_percent": {"Si": 26.39, "Y": 8.33, "O": 65.28}, "method": "A learned potential (a NEP fitted to r²SCAN) cooled 16 melts of about 401 atoms from 4008 K at 7 K/ps in LAMMPS. Anions were kept from pairing in the melts, and any percentage of N in the name is of the anions. The densities and neighbours are the potential's, at 300 K, over the 16 that stayed amorphous. The mean coordination counts the anions around a cation, which lie within 2.1 Å of Si and 3 Å of Y. The neighbours are counted in the same way. The rest are means over small cells, which the potential quenched faster. r²SCAN in the DFT code relaxed the atoms without spin, in a cell whose volume the potential had set, and HSE06 was run on the result. A gap lies between a cell's highest filled and lowest empty levels at Γ, so tail and defect states count. The formation energy is from the elements' crystals and O₂ and N₂ molecules, with no correction. The quench is many orders of magnitude faster than any real melt's, and the glass has no hydrogen or pores, so a deposited film may be denser or lighter. This composition may crystallise or unmix when it is really melted.", "check_against_measurements": {"summary": "This method's density was compared with 56 measurements on bulk silicate, aluminate and oxynitride glasses, of which 23 were new after the potential's last refit. It was 4% low on average and 11% low at worst, in the only glass with Ta, and a change between two glasses was off by 3.7% (root mean square). Only one glass had Ti, and every one with nitrogen also had Mg, Sr, Sc, Y or La. The number density is the same quantity over the known mean mass, so it has the same errors. No deposited film was compared, and nor was any gap, formation energy or coordination number.", "properties": {"density": {"bar": "met", "least_change_taken_as_resolved": "8%"}, "number density": {"bar": "met", "least_change_taken_as_resolved": "8%"}}}, "density_g_per_cm3": {"mean": 2.868, "standard_error": 0.011}, "atoms_per_nm3": {"mean": 68.381, "standard_error": 0.238}, "mean_coordination": {"mean": 4.522, "standard_error": 0.009}, "formation_energy_ev_per_atom": {"mean": -3.098, "standard_error": 0.011}, "r2scan_gap_ev": {"mean": 4.687, "standard_error": 0.086}, "hse06_gap_ev": {"mean": 5.778, "standard_error": 0.089}, "each_glass_density_g_per_cm3": [2.954, 2.833, 2.824, 2.842, 2.844, 2.859, 2.87, 2.836, 2.842, 2.93, 2.905, 2.809, 2.919, 2.883, 2.924, 2.821], "neighbours": {"Si": {"O": {"number": 4.002, "distance_angstrom": 1.629}}, "Y": {"O": {"number": 6.167, "distance_angstrom": 2.355}}}, "small_cells": {"asked": 6, "relaxed": 6, "with_hse06": 6, "whose_relaxation_ended_early": 0, "with_crystalline_order": 0}, "run_times": ["a learned potential's quench at 7 K/ps in LAMMPS, 4 melts to a run, 4 runs (398 to 403 atoms): 3,924 to 4,207 s each on 4 vCPUs (AMD EPYC).", "a learned potential's quench of 6 small cells in LAMMPS (78 atoms): 181 s on 4 vCPUs (Intel Xeon).", "r²SCAN relaxation, 6 runs (78 to 83 atoms): 26 to 150 s each on 16 vCPUs (AMD EPYC, Intel Xeon).", "r²SCAN single point, 6 runs (78 to 83 atoms): 6 to 22 s each on 16 vCPUs (Intel Xeon).", "HSE06 single point, 6 runs (78 to 83 atoms): 20 to 28 s each on 16 vCPUs (Intel Xeon)."]}